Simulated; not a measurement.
{"formula": "Sr8ZnIn2", "space_group": "C2/m", "property": "Bader charges", "method": {"name": "r²SCAN, with Bader's analysis of the density", "program": "our DFT code", "known_error": "In our tests on over 100 crystals, our DFT code's and VASP's mean charges of an element differed by 0.01 e in the median, and by about 0.3 e at most, in perchlorates, where our DFT code's match a calculation with all the electrons."}, "notes": ["Sites are numbered by element in the order of the structure's list, and are given only where an element's atoms differ by 0.05 e or more.", "A Bader charge is not an oxidation state: in a salt it's usually smaller, and in an alloy it also counts how the atoms share the space.", "Our own script averages the atoms' charges, and gives any maximum of the density on a bond between two like atoms of a non-metal or metalloid to those atoms.", "The remaining notes are on the crystal's structure and ground state.", "r²SCAN can give a metal moments that are too large, or that the real one lacks, and can choose the wrong order."], "caution": "Some of these results are doubtful; see the notes after them.", "values": {"mean_charges_e": null}, "structure": {"cell": {"a": 20.481, "b": 5.778, "c": 8.008, "beta": 108.94}, "sites": [["Sr", "4i", 0.0968, 0, 0.4385], ["Sr", "4i", 0.1632, 0, 0.9574], ["Sr", "4i", 0.2941, 0, 0.6953], ["Sr", "4i", 0.4717, 0, 0.2087], ["Zn", "2a", 0, 0, 0], ["In", "4i", 0.3185, 0, 0.2974]], "relaxed_in": "r²SCAN", "starting_structure": "a calculated one from the Alexandria database"}, "ground_state": {"method": "r²SCAN", "program": "our DFT code", "energy_above_hull_meV_per_atom": 18, "magnetic_order": "antiferromagnetic", "kind_of_order_is_decided_in_this_method": false}, "notes_on_the_results": {"notes": ["A run for this analysis departs from the ground state's: a moment differs by 0.19 μB. So one of the two isn't converged, or they are in different states. For that reason its figures, which follow, don't count as the crystal's values.", "Bader charges, in e, as each element's mean: Sr +1.08, Zn −2.86 and In −2.89.", "Where an element's atoms differ, their charges by site are: Sr1 +0.99, Sr2 +1.16, Sr3 +1.09 and Sr4 +1.07.", "The atoms' regions have mean volumes, in Å³, of: Sr 28.5, Zn 73.0 and In 73.5.", "The remaining notes are on the crystal's structure and ground state.", "The magnetic order is undecided, since the lowest states are too close to rank with confidence."]}, "run_times": {"this_property": ["Our DFT code, r²SCAN single point with Bader charges, 2 runs (22 atoms, 100 k-points, spin-polarised): 11 to 12 min each on 16 vCPUs (AMD EPYC)."]}}